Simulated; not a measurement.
{"formula": "MnMoTeO6", "space_group": "P2_12_12", "property": "orbital make-up of the electronic states", "method": {"name": "r²SCAN+U+rVV10 (U = 1.7 eV on Mn and 2.7 eV on Mo), with Löwdin's projections of the states", "program": "our DFT code", "known_error": "In our tests on eleven compounds of Cr to Ni, VASP's U, which acts on other orbitals than our DFT code's, gave the d states 1 to 9 points more of the valence edge, in one made the lowest empty state another band's, and moved the d states' centre up by up to 0.4 eV and the anion's p down by up to 0.6 in the five where those were compared, while another choice of orbitals often changes a share by 10 to 60% of itself."}, "notes": ["Our DFT code projects the states on free atoms' orbitals, made orthogonal by Löwdin's method, and our own script averages over energy, so counts and shares are approximate.", "A shell's centre is the mean energy of the middle 80% of its filled states, over all its element's atoms, and its marks are the means around their 10% and 90% points. Its count includes its share of the bonds, so a formally empty shell has one too.", "What a shell has below the lowest energy that is counted, as in the 2s bands of N, O and F, is left out, so its count can be short.", "Energies are from the valence-band top, and states are counted down to −12 eV, or −17 for Te 5s. A shell may have gaps between its marks, so its centre is a mean and needn't be a level. Weight in a distant band can pull a mark far out, and the centre too.", "The U lowers the filled states of the shell that it acts on and raises the empty ones, so these figures depend on its size.", "The shares of the highest filled and the lowest empty state are means over any states that are degenerate with them. Those within 0.3 eV can differ, since a flatter band nearby can outweigh that state.", "The rest of the states lies in shells that aren't named, such as most elements' outer s, or in no orbital, as between the atoms. Most metals' empty p shells aren't projected on, so their neighbours' counts and shares take in part of that weight.", "These states are calculated without spin–orbit coupling, which would split Te 5p.", "The remaining notes are on the crystal's structure and ground state.", "In our tests on oxides, the gap in r²SCAN with a U missed measured ones by 0.5 eV on average, and was about as often too wide as too narrow.", "r²SCAN+U+rVV10 can choose the wrong magnetic order, or give one to a crystal that really has none."], "values": {"filled_shells": {"Mn 3d": {"electrons_per_atom": 5.1, "centre_eV": -1.93, "lower_mark_eV": -4.5, "upper_mark_eV": -0.2}, "Mo 4d": {"electrons_per_atom": 3.4, "centre_eV": -4.92, "lower_mark_eV": -6.5, "upper_mark_eV": -3.1}, "Te 5s": {"electrons_per_atom": 1.4, "centre_eV": -8.58, "lower_mark_eV": -10.6, "upper_mark_eV": -1.3}, "Te 5p": {"electrons_per_atom": 1.8, "centre_eV": -5.07, "lower_mark_eV": -6.9, "upper_mark_eV": -1.5}, "O 2p": {"electrons_per_atom": 4.9, "centre_eV": -3.55, "lower_mark_eV": -6.1, "upper_mark_eV": -1.5}}, "shares_within_0.3_eV_of_the_valence_band_top_percent": {"Mn 3d": 53, "O 2p": 39, "Te 5p": 2, "Mo 4d": 1, "Te 5s": 1, "the rest": 4}, "shares_within_0.3_eV_of_the_conduction_band_bottom_percent": {"Mo 4d": 48, "O 2p": 27, "Te 5p": 16, "Mn 3d": 1, "the rest": 8}, "shares_of_the_highest_filled_state_percent": {"Mn 3d": 50, "O 2p": 43, "Te 5p": 2, "Te 5s": 1, "the rest": 4}, "shares_of_the_lowest_empty_state_percent": {"Mo 4d": 46, "O 2p": 25, "Te 5p": 20, "Mn 3d": 1, "the rest": 8}}, "structure": {"cell": {"a": 5.111, "b": 5.279, "c": 8.885}, "sites": [["Mn", "2a", 0, 0, 0.0222], ["Mo", "2b", 0, 0.5, 0.6864], ["Te", "2b", 0, 0.5, 0.2537], ["O", "4c", 0.1614, 0.2943, 0.5699], ["O", "4c", 0.2136, 0.6767, 0.1144], ["O", "4c", 0.2503, 0.1869, 0.2091]], "relaxed_in": "r²SCAN+U+rVV10 (U = 1.7 eV on Mn and 2.7 eV on Mo)", "starting_structure": "a calculated one from the Materials Project"}, "ground_state": {"method": "r²SCAN+U+rVV10", "program": "our DFT code", "energy_above_hull_meV_per_atom": 22, "magnetic_order": "antiferromagnetic"}, "run_times": {"this_property": ["Our DFT code, r²SCAN+U+rVV10 single point with density of states (18 atoms, 75 k-points, 847-point k-mesh for the density of states, spin-polarised): 90 s on 16 vCPUs (AMD EPYC)."]}}